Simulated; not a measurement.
{"formula": "LaRhIrGe2", "space_group": "P4/nmm", "property": "surface energy and work function", "of": {"face": "(1 0 0)", "termination": "LaRhIrGe2, with LaRhIrGe2 at 2.16 Å beneath it as cut"}, "method": {"name": "r²SCAN on a slab", "program": "dft", "known_error": "In our r²SCAN tests, work functions were 0.2 eV too low on average and up to 0.7 (37 faces of 16 crystals), and five elements' mean surface energies within 21% of measurement; compounds' are untested."}, "notes": ["The surface stress is rough: in our test on one face of a metal, it went from 0.8 to 1.9 N/m with the mesh and the thickness.", "The cut breaks 13.8 La–Ge (3.27 to 3.31 Å), 9.2 La–Ir (3.27 Å), 4.6 Ir–Ge (2.51 Å), 4.6 La–Rh (3.36 Å), 4.6 Rh–Ge (2.51 Å) and 4.6 Rh–Rh (3.05 Å) bonds per nm², for the two new faces together.", "The slab is bare and stoichiometric. A learned potential (PET-OMat) chose its cut and starting positions, from which r²SCAN relaxed it. A reconstruction may have been missed, and no other thickness was tried.", "The values leave out spin–orbit coupling."], "values": {"surface_energy_J_per_m2": 1.3, "work_function_eV": 3.93, "tensile_surface_stress_averaged_over_directions_N_per_m": 1.8, "outer_atoms_move_out_from_slab_middle_A": {"Rh": -0.39, "Ge": {"least": -0.03, "greatest": 0.2}, "Ir": 0.09, "La": -0.22}}, "structure": {"origin_choice": 2, "cell": {"a": 4.312, "c": 10.061}, "sites": [["La", "2c", 0.25, 0.25, 0.2562], ["Rh", "2a", 0.75, 0.25, 0], ["Ir", "2c", 0.25, 0.25, 0.6274], ["Ge", "2b", 0.75, 0.25, 0.5], ["Ge", "2c", 0.25, 0.25, 0.8729]], "relaxed_in": "r²SCAN", "starting_structure": "a calculated one from the Open Quantum Materials Database", "slab": {"atoms": 30, "thickness_A": 12.9, "surface_cell": {"a": 4.31, "b": 10.06, "gamma": 90.0}}}, "ground_state": {"method": "r²SCAN", "program": "dft", "energy_above_hull_meV_per_atom": 0, "magnetic_order": "none"}, "run_times": {"this_property": ["The learned potential PET-OMat, first guess at the structure, which DFT may not use (10 atoms): 8 s on 4 vCPUs (Intel Xeon).", "The learned potential PET-OMat, screening and relaxations of candidate slabs, 4 runs (at most 112 atoms): from 42 s (1 face) to 4.4 min (13 faces) on 16 vCPUs (AMD EPYC), summing to 6.9 min.", "r²SCAN relaxation in a fixed cell, 5 runs (cell with vacuum): from 17 s (20 atoms, 81 k-points, 4 steps) to 1.7 min (30 atoms, 36 k-points, 7 steps) on 16 vCPUs, summing to 4.3 min.", "r²SCAN single point, 9 runs: from 10 s (10 atoms, 1,183 k-points) to 86 s (30 atoms, 65 k-points, cell with vacuum) on 16 vCPUs, summing to 4.5 min.", "Together these used 4.2 vCPU-hours.", "These runs were for 5 cuts of its faces together."]}}